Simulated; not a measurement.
{"material": "amorphous SiO₂/largely crystalline HfO₂ with an oxide layer of 50% Ga and 50% Sc, at 3.6×10¹⁴ cations/cm²", "family": "thinner and thicker dipole layers between amorphous silica and largely crystalline hafnia", "design": {"dopant": "Sc", "codopant": "Ga", "share": 50, "cations": 4}, "added_cations_1e14_per_cm2": {"Ga": 1.81, "Sc": 1.81}, "method": "Learned potentials made this structure. NEP89 quenched the two films, and PET-MAD relaxed them, and then, with every mass set to 25 u, melted the middle of the stack at 5000 K, held it at 3200 K for 4.5 ps, cooled it to 1400 K in 9 ps and then to 100 K, and relaxed it. r²SCAN at 500 eV (PAW, Γ point, dipole correction) then relaxed it for up to 12 steps, towards 0.12 eV/Å. Atoms tagged 0 stayed where the potentials put them, and those tagged 2 moved as one body. The undoped stacks' and crystalline oxides' values were calculated beforehand in the DFT code, with the same PAW files. A threshold shift is the vacuum step of a blank, which is the same stack with a layer of HfO₂, less this stack's. The blank's layer has as many cations as this one. What HSE06 adds to the blank is taken from a blank with eight. No cell was tested for whether bonds still join the silica to the hafnia.", "check_against_measurements": "At this dose the method failed its check. With La, Al and Y, mean shifts from the blank were 0.165 V off, where predicting no shift gives 0.166, though the three came out in the measured order. From the stack with no layer, which wasn't the check's zero, they were 0.05 V off. The measured values were interpolated or scaled from other doses, and the other elements and quantities are unchecked at this one. No measured shift was compared for Ga. Measured with Sc alone, in other stacks: −0.05 V for a whole film of its oxide, with fixed charge taken out (Adachi et al., ECS Transactions 11(4), 157, 2007).", "limits": "There is no silicon channel, gate metal or fixed charge, and the layer was put at the interface by hand. The potentials have no explicit long-range electrostatics. PET-MAD's energies favour large dipoles more than r²SCAN's do, so it probably exaggerates differences between layers. The slab's free faces can set its gap. The melt's height is fixed by an assumed volume for each oxide, which the added thickness mostly repeats.", "note": "This is one small glass. Its step scatters from glass to glass by 0.6 to 1.2 V, depending on the layer, so only the mean of many is a prediction. A state's shares are as the DFT code divides it among the atoms, and another division would give other shares.", "zero_of_the_shifts": "The blank only adds HfO₂ to HfO₂, which should shift nothing, yet its vacuum step lies 0.21 ± 0.05 V from that of the stack with no layer, for an unknown cause. So the zero of these shifts is unsure by about that much, and those from the blank were mostly more negative than the measured ones. This layer's mean shift is negative from the blank and positive from the stack with no layer, so the calculation doesn't show which way it moves a threshold.", "threshold_shift_of_all_cells_V": {"mean": -0.055, "standard_error": 0.077, "cells": 127, "mean_from_the_stack_with_no_layer": 0.153}, "r2SCAN": {"vacuum_step_hafnia_less_silica_eV": -1.935, "slab_gap_eV": 4.328, "highest_filled_state_shares": {"O": 0.95, "Si": 0.01, "Hf": 0.02, "Sc": 0.0, "Ga": 0.02}, "lowest_empty_state_shares": {"O": 0.39, "Si": 0.0, "Hf": 0.59, "Sc": 0.01, "Ga": 0.0}, "threshold_shift_V": 1.61, "largest_force_left_eV_per_angstrom": 0.093, "dopants": {"Ga": {"effective_coordination_number": 3.79, "oxygen_bond_angstrom": 1.846, "share_of_its_oxygens_on_Si": 0.25, "share_of_its_oxygens_on_Hf": 0.75}, "Sc": {"effective_coordination_number": 4.03, "oxygen_bond_angstrom": 2.019, "share_of_its_oxygens_on_Si": 0.5, "share_of_its_oxygens_on_Hf": 0.62}}, "Si_O_Si_bridges": 44, "oxygens_on_one_Si": 8, "O_O_bonds": 0}, "structure_from_the_learned_potentials": {"cell_angstrom": [10.5, 10.5, 28.0], "elements": "O Si O O O O Si O O O Si O O O Si O O Si O Si O Si O O O Si O Si Si O Si Si O O O O Si O O O O O Si O O O O O Si Si Si Si O O O O O O O O Si O O Si Si Si O O Si O Si O Hf O O O Hf Hf Hf O O O Hf Hf O O O Hf Hf O O Hf O O O O Hf O O Hf Hf Hf O O O O O O Hf O Hf O O O O O Hf O Hf Hf O Hf O Hf O O O O O O Hf O Hf O O O O O Hf Hf O O O O O O Sc O O O O Ga Sc Ga", "tags": "1010111101100101101110101000101111011100001000010010101001000001011011002222222111221221121211111221122211222111212121212121212122112212121112111111111111", "positions_angstrom": [[7.016, 6.895, 14.655], [9.276, 6.598, 8.976], [1.212, 10.231, 10.38], [2.996, 5.014, 5.259], [6.973, 2.1, 11.459], [7.822, 8.098, 12.451], [9.83, 5.649, 11.739], [0.377, 0.231, 12.855], [1.563, 6.036, 6.99], [8.986, 6.372, 10.539], [0.284, 0.71, 11.313], [9.256, 2.443, 7.544], [2.486, 1.594, 8.984], [7.655, 10.446, 13.494], [8.118, 1.306, 7.433], [9.312, 0.968, 10.683], [3.674, 6.049, 11.905], [5.619, 5.34, 8.53], [3.554, 0.482, 11.324], [2.693, 0.288, 9.961], [6.847, 2.937, 14.129], [3.418, 9.474, 7.513], [2.353, 4.497, 13.534], [8.483, 7.932, 8.458], [4.971, 1.433, 13.258], [4.455, 5.193, 5.962], [5.246, 6.572, 5.6], [1.819, 4.564, 6.327], [7.048, 9.493, 12.368], [4.248, 5.209, 7.62], [4.332, 0.03, 12.643], [0.839, 3.518, 10.439], [3.38, 10.164, 13.904], [10.023, 4.134, 11.188], [0.328, 7.123, 8.923], [6.267, 6.068, 12.329], [0.533, 0.756, 14.409], [2.147, 4.371, 10.818], [0.644, 3.569, 8.831], [4.739, 2.2, 7.676], [10.146, 8.079, 6.549], [4.772, 8.794, 6.938], [7.492, 6.682, 13.138], [6.522, 4.073, 8.011], [7.016, 1.912, 6.399], [3.622, 9.763, 9.116], [6.17, 6.789, 8.058], [7.178, 10.075, 10.86], [5.922, 2.996, 6.92], [5.887, 7.631, 6.685], [7.7, 1.037, 10.436], [8.675, 8.676, 7.032], [6.453, 0.568, 16.034], [8.685, 10.321, 7.081], [1.06, 2.112, 11.176], [0.257, 4.085, 6.224], [2.465, 3.141, 6.848], [8.835, 5.766, 13.016], [2.119, 8.528, 7.366], [7.323, 1.287, 8.847], [10.026, 3.853, 7.677], [3.101, 0.407, 6.78], [5.366, 3.873, 5.66], [5.073, 5.284, 11.648], [0.922, 7.451, 7.429], [6.093, 2.589, 12.75], [5.116, 3.776, 12.235], [9.201, 5.213, 8.077], [2.237, 5.32, 12.14], [5.362, 5.242, 10.074], [3.167, 1.871, 7.528], [7.318, 8.254, 6.195], [9.618, 2.475, 21.211], [8.263, 9.479, 22.672], [3.012, 5.975, 22.682], [8.262, 5.974, 22.673], [9.631, 5.974, 21.204], [6.961, 4.222, 22.31], [9.63, 9.476, 21.203], [8.757, 6.023, 19.127], [9.11, 10.384, 16.794], [4.797, 8.259, 16.022], [1.716, 7.724, 22.311], [6.968, 7.725, 22.303], [0.426, 5.837, 15.187], [8.204, 0.739, 20.721], [5.813, 2.477, 22.739], [2.32, 5.458, 15.244], [8.203, 7.906, 18.66], [2.954, 4.217, 20.73], [4.313, 5.46, 16.098], [1.708, 0.727, 22.318], [9.524, 7.576, 17.096], [1.935, 7.734, 16.815], [7.861, 5.23, 16.478], [4.496, 2.817, 16.254], [5.502, 9.63, 17.347], [0.56, 2.475, 22.741], [5.483, 4.223, 20.926], [4.159, 4.132, 17.902], [0.894, 3.913, 18.627], [4.378, 5.975, 21.209], [0.235, 4.222, 20.928], [5.823, 5.98, 22.731], [3.645, 0.14, 16.703], [9.523, 2.602, 19.172], [2.967, 7.727, 20.727], [5.482, 0.729, 20.927], [4.366, 2.476, 21.218], [2.239, 4.42, 17.193], [2.882, 0.682, 18.617], [4.001, 6.0, 18.977], [5.824, 9.474, 22.733], [5.417, 9.356, 12.528], [5.493, 7.727, 20.915], [9.579, 9.441, 19.066], [6.961, 0.728, 22.31], [7.068, 9.894, 18.629], [4.378, 9.477, 21.211], [0.262, 9.167, 17.16], [3.004, 2.478, 22.699], [2.458, 7.272, 18.756], [8.205, 4.216, 20.722], [8.113, 4.203, 18.433], [0.571, 5.979, 22.735], [4.159, 2.404, 19.027], [3.012, 9.478, 22.683], [1.499, 2.019, 18.333], [0.234, 0.729, 20.928], [2.953, 0.739, 20.732], [6.064, 6.34, 16.278], [4.323, 9.559, 19.009], [1.71, 4.222, 22.317], [8.255, 2.477, 22.69], [9.928, 4.34, 17.427], [0.245, 7.726, 20.918], [7.556, 2.324, 17.673], [8.218, 7.727, 20.717], [8.493, 0.777, 18.537], [2.971, 8.71, 15.291], [1.65, 9.491, 18.585], [0.57, 9.472, 22.734], [9.634, 1.417, 14.831], [1.142, 5.953, 19.127], [6.482, 7.667, 17.715], [0.835, 6.199, 12.087], [6.435, 2.721, 16.051], [2.802, 7.134, 14.288], [0.957, 9.865, 15.349], [6.121, 4.532, 17.844], [1.75, 1.772, 14.692], [9.58, 5.821, 16.281], [3.583, 1.473, 15.094], [8.143, 0.421, 15.157]]}, "structure_after_r2SCAN": {"cell_angstrom": [10.5, 10.5, 28.0], "elements": "O Si O O O O Si O O O Si O O O Si O O Si O Si O Si O O O Si O Si Si O Si Si O O O O Si O O O O O Si O O O O O Si Si Si Si O O O O O O O O Si O O Si Si Si O O Si O Si O Hf O O O Hf Hf Hf O O O Hf Hf O O O Hf Hf O O Hf O O O O Hf O O Hf Hf Hf O O O O O O Hf O Hf O O O O O Hf O Hf Hf O Hf O Hf O O O O O O Hf O Hf O O O O O Hf Hf O O O O O O Sc O O O O Ga Sc Ga", "tags": "1010111101100101101110101000101111011100001000010010101001000001011011002222222111221221121211111221122211222111212121212121212122112212121112111111111111", "positions_angstrom": [[6.912, 7.132, 14.6], [9.276, 6.598, 8.976], [1.153, 10.191, 10.293], [2.996, 5.014, 5.259], [6.914, 2.105, 11.396], [7.363, 7.917, 12.117], [9.714, 5.66, 11.742], [0.304, 0.177, 12.777], [1.563, 6.036, 6.99], [8.929, 6.38, 10.517], [0.182, 0.624, 11.23], [9.256, 2.443, 7.544], [2.486, 1.594, 8.984], [7.501, 10.14, 13.464], [8.118, 1.306, 7.433], [9.177, 0.757, 10.671], [3.56, 6.054, 11.823], [5.619, 5.34, 8.53], [3.43, 0.556, 11.292], [2.638, 0.271, 9.919], [6.708, 3.041, 13.93], [3.418, 9.474, 7.513], [2.236, 4.63, 13.586], [8.483, 7.932, 8.458], [4.893, 1.444, 13.2], [4.455, 5.193, 5.962], [5.246, 6.572, 5.6], [1.819, 4.564, 6.327], [6.757, 9.385, 12.276], [4.248, 5.209, 7.62], [4.155, 0.091, 12.623], [0.727, 3.508, 10.451], [3.125, 10.374, 13.85], [9.916, 4.139, 11.199], [0.328, 7.123, 8.923], [6.05, 5.751, 12.629], [0.293, 0.864, 14.267], [2.041, 4.309, 10.894], [0.644, 3.569, 8.831], [4.739, 2.2, 7.676], [10.146, 8.079, 6.549], [4.772, 8.794, 6.938], [7.28, 6.655, 13.106], [6.522, 4.073, 8.011], [7.016, 1.912, 6.399], [3.622, 9.763, 9.116], [6.17, 6.789, 8.058], [6.875, 10.094, 10.826], [5.922, 2.996, 6.92], [5.887, 7.631, 6.685], [7.588, 0.976, 10.423], [8.675, 8.676, 7.032], [6.232, 0.743, 15.865], [8.685, 10.321, 7.081], [0.872, 2.063, 11.106], [0.257, 4.085, 6.224], [2.465, 3.141, 6.848], [8.685, 5.831, 12.99], [2.119, 8.528, 7.366], [7.323, 1.287, 8.847], [10.026, 3.853, 7.677], [3.101, 0.407, 6.78], [5.366, 3.873, 5.66], [4.934, 5.228, 11.618], [0.922, 7.451, 7.429], [5.939, 2.609, 12.594], [4.858, 3.653, 11.988], [9.201, 5.213, 8.077], [2.124, 5.351, 12.135], [5.424, 5.358, 10.096], [3.167, 1.871, 7.528], [7.318, 8.254, 6.195], [9.239, 2.725, 21.069], [7.884, 9.729, 22.53], [2.633, 6.225, 22.54], [7.883, 6.224, 22.531], [9.252, 6.224, 21.062], [6.582, 4.472, 22.168], [9.251, 9.726, 21.061], [8.41, 6.27, 18.985], [8.847, 10.644, 16.67], [4.481, 8.487, 15.89], [1.337, 7.974, 22.169], [6.588, 7.975, 22.161], [0.096, 5.996, 15.066], [7.825, 0.989, 20.579], [5.434, 2.727, 22.597], [1.998, 5.73, 15.199], [7.868, 8.145, 18.521], [2.575, 4.467, 20.588], [4.017, 5.723, 16.002], [1.329, 0.977, 22.176], [9.144, 7.779, 16.918], [1.609, 7.868, 16.662], [7.5, 5.282, 16.267], [4.319, 3.077, 16.086], [5.179, 9.863, 17.207], [0.181, 2.725, 22.599], [5.104, 4.473, 20.784], [3.909, 4.377, 17.743], [0.572, 4.164, 18.505], [3.999, 6.225, 21.067], [-0.144, 4.472, 20.786], [5.444, 6.23, 22.589], [3.383, 0.443, 16.582], [9.166, 2.839, 19.029], [2.588, 7.977, 20.585], [5.103, 0.979, 20.785], [3.987, 2.726, 21.076], [1.947, 4.648, 17.1], [2.553, 0.937, 18.468], [3.64, 6.236, 18.863], [5.445, 9.724, 22.591], [5.137, 9.333, 12.541], [5.114, 7.977, 20.773], [9.245, 9.664, 18.923], [6.582, 0.978, 22.168], [6.746, 10.132, 18.475], [3.999, 9.727, 21.069], [-0.075, 9.35, 17.039], [2.625, 2.728, 22.557], [2.12, 7.494, 18.623], [7.826, 4.466, 20.58], [7.766, 4.446, 18.314], [0.192, 6.229, 22.593], [3.825, 2.647, 18.869], [2.633, 9.728, 22.541], [1.15, 2.251, 18.226], [-0.145, 0.979, 20.786], [2.574, 0.989, 20.59], [5.786, 6.56, 16.153], [3.997, 9.809, 18.872], [1.33, 4.472, 22.176], [7.876, 2.727, 22.548], [9.599, 4.604, 17.323], [-0.134, 7.976, 20.776], [7.133, 2.568, 17.607], [7.839, 7.977, 20.575], [8.15, 1.03, 18.389], [2.651, 8.899, 15.172], [1.342, 9.706, 18.408], [0.191, 9.722, 22.592], [9.342, 1.488, 14.535], [0.783, 6.209, 19.01], [6.17, 7.913, 17.557], [0.72, 6.216, 12.056], [6.24, 2.861, 15.828], [2.491, 7.355, 14.136], [0.687, 10.037, 15.276], [5.809, 4.97, 17.857], [1.457, 1.93, 14.586], [9.196, 6.008, 16.1], [3.315, 1.729, 14.942], [7.9, 0.478, 14.99]]}, "run_times": ["melt and quench of 2 cells with the learned potential PET-MAD, 64 runs (154 atoms): 1,962 to 5,348 s each on 4 vCPUs (AMD EPYC, Intel Xeon).", "r²SCAN relaxation, 128 runs (154 atoms): 89 to 797 s each on 16 vCPUs (AMD EPYC, Intel Xeon).", "HSE06 single point, 4 runs (154 atoms): 390 to 873 s each on 16 vCPUs (AMD EPYC, Intel Xeon)."]}